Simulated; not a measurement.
{"formula": "NpZrS4", "space_group": "C2/m", "property": "altermagnetism and spin splitting", "method": {"name": "r²SCAN+rVV10", "program": "dft", "known_error": "Its classing of a given order agreed with a second analysis for all 137 antiferromagnets in our tests, so it is as sure as the calculated order and structure."}, "notes": ["These values belong to the calculated collinear order, which may well not be the real one, and another order would have others.", "The values leave out spin–orbit coupling.", "The remaining notes are on the crystal's structure and ground state.", "A partly filled 5f shell has several states in r²SCAN, and a calculation can end in one that is up to 0.1 eV per atom above the lowest, with another gap and another ranking of the magnetic orders.", "The moments on neptunium are the spins alone, without the orbital moment, which opposes the spin and is usually as large or larger. The real moments on neptunium, and their order, may be quite different, or they may vanish.", "r²SCAN puts the filled 5f levels of neptunium too high and the empty ones too low, so the real gap may be much wider than r²SCAN's.", "r²SCAN+rVV10 can choose the wrong magnetic order, or give one to a crystal that really has none."], "values": {"is_altermagnet": false, "largest_spin_moment_within_a_sphere_μB": 2.9}, "structure": {"cell": {"a": 11.887, "b": 3.858, "c": 6.707, "beta": 101.37}, "sites": [["Np", "2a", 0, 0, 0], ["Zr", "2d", 0, 0.5, 0.5], ["S", "4i", 0.1187, 0, 0.3848], ["S", "4i", 0.3786, 0, 0.1404]], "relaxed_in": "r²SCAN+rVV10", "starting_structure": "a calculated one from the Alexandria database"}, "ground_state": {"method": "r²SCAN+rVV10", "program": "dft", "energy_above_hull_meV_per_atom": 109, "magnetic_order": "antiferromagnetic"}, "notes_on_the_results": {"notes": ["In the calculated order, spins are opposed in all of the Np–Np pairs at 3.86 Å. The real crystal's pattern can be another.", "It isn't an altermagnet, since a translation takes one spin's atoms to the other's, which makes the two spins' bands the same at every k-point. None of the orders that were searched is one."]}}